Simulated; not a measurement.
{"formula": "LaAu5Ga2Sn", "space_group": "P4/mmm", "property": "relaxed structure and formation energy", "method": {"name": "r²SCAN", "program": "dft", "known_error": "On alloys and other crystals with few anions or none in our tests, it missed measured formation enthalpies by 0.05 eV per atom and volumes by 1.5% on average. Its competing phases and elements may have used any of our builds. Put on one zero, their energies agreed within 0.13 meV per atom in nine of ten, but about one magnetic run in fifty ended in another state."}, "notes": ["A learned potential took the relaxation's first steps, and DFT finished it. No distortion of lower symmetry was looked for, except any that an order of spins or orbitals brings, so the crystal may be unstable against one.", "The values with spin–orbit coupling rest on a further run, with no atom moved. All the others leave it out.", "The hull is built from a list of measured and predicted phases of these elements, in the same method. Most of those were relaxed by a learned potential and then loosely by DFT, which in a few left the potential's cell as it was.", "In our tests the cohesive energies of 22 transition metals missed by 0.4 eV per atom on average, and a compound carries its elements' errors in proportion.", "The states at the Fermi level are averaged over about 0.1 eV.", "A label such as Au1 counts that element's sites, in the structure's order.", "The formation energy is relative to double hcp La, fcc Au, α-Ga and grey Sn.", "Our list of phases has no other structure of this formula, so none was compared.", "r²SCAN puts grey tin, the reference for Sn, about 0.1 eV per atom too far below white tin, the metal (against the real difference in Mehl et al., arXiv:2010.07168). So a metal's formation energy can be about 0.1 eV too high for each Sn atom, as our fit to measured intermetallics also finds, with a wide scatter. That changes its energy above the hull only where elemental Sn is a competing phase."], "values": {"formation_energy_eV_per_atom": -0.439, "energy_above_hull_meV_per_atom": 38, "cohesive_energy_eV_per_atom": 3.77, "band_gap_eV": 0.0, "states_at_fermi_level_per_eV_per_atom": 0.38, "unenhanced_sommerfeld_coefficient_mJ_per_K2_per_mol_of_atoms": 0.9, "density_g_per_cm3": 12.65, "volume_Å3_per_atom": 20.15, "magnetic_order": "none", "formation_energy_with_spin_orbit_eV_per_atom": -0.439, "band_gap_with_spin_orbit_eV": 0.0, "states_at_fermi_level_with_spin_orbit_per_eV_per_atom": 0.38, "dimensions_of_bonding": 3, "is_polar": false, "nearest_neighbours_Å": {"Ga–Ga": 2.5, "Au–Ga": 2.57, "Au–Au": 2.98, "Au–Sn": 2.98, "La–Au": 3.35}, "neighbours": {"La": "8 Au at 3.35 Å and 8 Ga at 3.45 Å", "Au1": "8 Au at 2.98 Å, 2 Ga at 3.15 Å and 4 Sn at 3.21 Å", "Au2": "2 Ga at 2.57 Å (124° apart), 6 Au (2 at 2.98 and 4 at 3.21 Å), 2 Sn at 2.98 Å and 2 La at 3.35 Å [distorted cuboctahedron]", "Ga": "1 Ga at 2.50 Å, 5 Au (4 at 2.57 and 1 at 3.15 Å) and 4 La at 3.45 Å", "Sn": "12 Au (8 at 2.98 and 4 at 3.21 Å) [cuboctahedron]"}, "lowest_mixture_of_other_formulas": [{"formula": "LaAu3Ga3", "space_group": "Pmmn", "share_of_atoms": 0.351, "formation_energy_eV_per_atom": -0.613, "structure_is_by_analogy": true}, {"formula": "La14Au51", "space_group": "P-6", "share_of_atoms": 0.283, "formation_energy_eV_per_atom": -0.712, "structure_is_from": "the Materials Project"}, {"formula": "AuSn", "space_group": "P6_3/mmc", "share_of_atoms": 0.222, "formation_energy_eV_per_atom": -0.13, "structure_is_from": "the Materials Project"}, {"formula": "AuGa", "space_group": "Pnma", "share_of_atoms": 0.144, "formation_energy_eV_per_atom": -0.219, "structure_is_from": "the Materials Project"}], "energy_above_that_mixture_meV_per_atom": 38}, "structure": {"cell": {"a": 4.543, "c": 8.788}, "sites": [["La", "1a", 0, 0, 0], ["Au", "1d", 0.5, 0.5, 0.5], ["Au", "4i", 0, 0.5, 0.2797], ["Ga", "2h", 0.5, 0.5, 0.1421], ["Sn", "1b", 0, 0, 0.5]], "relaxed_in": "r²SCAN", "before_relaxation": {"source": "a calculated one from the Alexandria database", "space_group": "P4/mmm", "cell": {"a": 4.612, "c": 8.78}, "sites": [["La", "1a", 0, 0, 0], ["Au", "1d", 0.5, 0.5, 0.5], ["Au", "4i", 0, 0.5, 0.279], ["Ga", "2h", 0.5, 0.5, 0.1429], ["Sn", "1b", 0, 0, 0.5]]}}, "notes_on_the_results": {"notes": ["No lower state came from starting with parallel spins."]}, "run_times": {"relaxation_and_ground_state": ["The learned potential PET-MAD, first guess at the structure, which DFT may not use (9 atoms): 9 s on 4 vCPUs (AMD EPYC).", "r²SCAN single point, 5 runs (9 atoms): from 8 s to 15 s (both of those: 192 k-points, spin-polarised, light settings) on 4 vCPUs (AMD EPYC), summing to 55 s.", "r²SCAN relaxation (9 atoms, 192 k-points, 6 steps): 26 s on 4 vCPUs (AMD EPYC).", "r²SCAN single point with band energies (9 atoms, 294 k-points, bands at 126 k-points): 10 s on 16 vCPUs (AMD EPYC).", "r²SCAN single point with density of states (9 atoms, 128 k-points, 1,024-point k-mesh for the density of states): 26 s on 4 vCPUs (AMD EPYC).", "r²SCAN+SOC single point with density of states (9 atoms, 128 k-points, 1,024-point k-mesh for the density of states): 20 s on 16 vCPUs (AMD EPYC).", "Together these used 16 vCPU-minutes."]}}